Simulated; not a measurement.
{"formula": "BaMgZnSi2", "space_group": "I-4m2", "property": "Bader charges", "method": {"name": "r²SCAN, with Bader's analysis of the density", "program": "our DFT code", "known_error": "In our tests on over 100 crystals, our DFT code's and VASP's mean charges of an element differed by 0.01 e in the median, and by about 0.3 e at most, in perchlorates, where our DFT code's match a calculation with all the electrons."}, "notes": ["A Bader charge is not an oxidation state: in a salt it's usually smaller, and in an alloy it also counts how the atoms share the space.", "Our own script averages the atoms' charges, and gives any maximum of the density on a bond between two like atoms of a non-metal or metalloid to those atoms.", "Electrons between the atoms, as in an electride, count as an atom's unless the density has a maximum there."], "values": {"mean_charges_e": {"Ba": 1.2, "Mg": 1.53, "Zn": -0.01, "Si": -1.36}, "mean_basin_volumes_Å3": {"Ba": 25.9, "Mg": 6.8, "Zn": 18.6, "Si": 29.5}}, "structure": {"cell": {"a": 4.559, "c": 10.609}, "sites": [["Ba", "2a", 0, 0, 0], ["Mg", "2c", 0, 0.5, 0.25], ["Zn", "2d", 0, 0.5, 0.75], ["Si", "4e", 0, 0, 0.385]], "relaxed_in": "r²SCAN", "starting_structure": "a calculated one from the Open Quantum Materials Database"}, "ground_state": {"method": "r²SCAN", "program": "our DFT code", "energy_above_hull_meV_per_atom": 15, "magnetic_order": "none"}, "run_times": {"this_property": ["Our DFT code, r²SCAN single point with Bader charges (5 atoms, 864 k-points): 15 s on 4 vCPUs (AMD EPYC)."]}}